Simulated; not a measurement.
{"formula": "TlCeNiF6", "space_group": "P-31c", "property": "magnetic ground state among collinear orders", "method": {"name": "r²SCAN+U (U = 1 eV on Ce and 2.4 eV on Ni)", "program": "dft", "known_error": "On oxides and halides with a U in our tests, it told rightly whether a magnet has a net moment or is an antiferromagnet in 158 of 184, missed measured ordered moments by 0.3 μB on average, and gave an order to 10 of 11 that really have none."}, "notes": ["The moments are spins alone, and a site's is that within a sphere whose radius is about 0.4 of its atom's shortest bond.", "The values with spin–orbit coupling rest on a further run, with no atom moved and the spins started along c. All the others leave it out. A small change in Ce's spin doesn't show that the coupling matters little.", "In our tests on five chlorides and bromides, the gap in r²SCAN with a U was up to 1.5 eV too narrow. We have tested no fluoride, whose gap may be several eV too narrow."], "caution": "Some of these results are doubtful; see the notes after them.", "structure": {"cell": {"a": 5.865, "c": 11.364}, "sites": [["Tl", "2b", 0, 0, 0], ["Ce", "2c", "1/3", "2/3", 0.25], ["Ni", "2d", "2/3", "1/3", 0.25], ["F", "12i", 0.0372, 0.3921, 0.6509]], "relaxed_in": "r²SCAN+U (U = 1 eV on Ce and 2.4 eV on Ni)", "starting_structure": "a calculated one from the Alexandria database"}, "values": {"magnetic_order": "ferromagnetic", "kind_of_order_is_decided_in_this_method": false, "net_moment_μB_per_formula_unit": 3.0, "magnetisation_T": 0.21, "site_moments_μB": {"Ce": 0.94, "Ni": 1.75}, "with_spin_orbit": {"sizes_of_spin_moments_μB": {"Ce": 0.93, "Ni": 1.75}, "net_spin_moment_μB_per_formula_unit": 2.99}, "without_it_on_the_same_k_points": {"sizes_of_spin_moments_μB": {"Ce": 0.94, "Ni": 1.75}, "net_spin_moment_μB_per_formula_unit": 3.0}, "list_of_orders": [{"order": "spins opposed in none of the Ni–Ni pairs at 5.87 Å and all at 6.61 Å", "energy_meV_per_magnetic_atom": 0.0}, {"order": "spins opposed in none of the Ni–Ni pairs at 5.87 Å and half at 6.61 Å", "energy_meV_per_magnetic_atom": 0.0}, {"order": "parallel spins", "energy_meV_per_magnetic_atom": 0}, {"order": "spins opposed in 2/3 of the Ni–Ni pairs at 5.87 Å and 1/3 at 6.61 Å", "energy_meV_per_magnetic_atom": 0.0}, {"order": "Ce opposed to Ni", "energy_meV_per_magnetic_atom": 0.3}]}, "ground_state": {"method": "r²SCAN+U", "program": "dft", "energy_above_hull_meV_per_atom": 134}, "notes_on_the_results": {"notes": ["By their coarse meshes of k-points, the list's energies can be several meV off.", "The lowest orders that were compared lie within 1 meV per magnetic atom of each other, so in this method the crystal would order only below about 10 K, if at all, unless other pairs of spins couple more strongly.", "The magnetic order is undecided, since the lowest states are too close to rank with confidence. One of them has opposed spins and no net moment, and the values are for another.", "This is the lowest state found from 15 collinear starts. The list's distances and energies, per Ce or Ni atom, are from rougher runs with fewer k-points, on the structure relaxed from parallel spins. With the full k-points, and relaxed only where that promised a gain, the best other state lies within 0.1 meV per Ce or Ni atom of it. In the rougher runs, an opposed order at +0.3 meV per Ce or Ni atom has a gap in r²SCAN+U that is 0.05 eV narrower than parallel spins'. The list leaves out further states, from +0.1 up.", "The electrons with a U may settle in several states, and this is the lowest that a search found in this cell. The moment on Ce is the spin alone, without the orbital moment, which opposes the spin and is usually larger. A run that starts from free atoms' orbitals, with high parallel spins, ends instead in another insulating state. That lies 36 meV per atom above the lowest state that a search of the orbitals finds, with both on a starting guess that a learned potential had relaxed and DFT hadn't."]}}